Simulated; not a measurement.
{"film": "amorphous InGaZnO₄ of low density (5.53 g/cm³)", "defect": "one added H", "method": "Plane-wave PAW DFT in VASP 6.6.1, with the potentials In_d, Ga_d_GW, Zn, O and H, at 450 eV, in a periodic amorphous cell of about 72 metal atoms, made self-consistent at the one k-point (¼, ¼, ¼). Each run begins with a rough one in PBEsol, which in a charged cell gives a BRMIX warning, as it starts from neutral atoms. Every run is a single point at a structure that r²SCAN relaxed in our DFT code, in a cell that a learned potential had quenched. A defect's structure is a minimum from a search about one site. It needn't be the lowest there, nor its charge the stable one. The cell has one defect for about 100 O, and a uniform background cancels any charge. Its O are matched to the perfect film's by the least movement, which also names any vacant site, and a distance from the defect is from the nearest of that site and its H. r²SCAN and LAK are meta-GGAs, and HSE06 is a screened hybrid. A quadrupole coupling, as NMR sees it, is C_Q = eQV_zz/h, where V_zz is the largest principal value in size of the electric field gradient at the nucleus, with the atoms at rest and no spin. η is that tensor's asymmetry, from 0 to 1, and near 1 the sign of C_Q means little. Q is 2.85783 for ²H, −25.58 for ¹⁷O, 772 for ¹¹⁵In, 107 for ⁷¹Ga and 122 for ⁶⁷Zn, in mb (Pyykkö, Mol. Phys. 116, 1328, 2018), the last good to 8%. The cores are frozen, so their polarisation is left out. The atoms described are any H, any hydroxyl's O, the nearest metal to any H on metal and, where electrons are trapped, the nearby metal or pair of metals whose spheres gain most s electrons in r²SCAN. Beside an H, those must also match the metals that hold the electrons in our DFT code. If that leaves no O or no metal, the most changed one is added, which is that within 4 Å whose 1s level the defect moves most, up or down. In, Ga and Zn count as bonded to O within 2.65, 2.35 and 2.5 Å, and to H within 2.45, 2.2 and 2.25, and H to O within 1.3.", "film's_making": "The film is modelled by 8 cubic, periodic and stoichiometric cells of 168 atoms, with no surface and no hydrogen of their own. A learned potential cooled each from a melt, at 10 K/ps from 1,900 to 700 K, in a swollen box that it then released, which left it less dense, with wider voids. r²SCAN relaxed the cells to zero pressure, though a cube keeps a shear stress of about 1 GPa, and aged them: it put a vacancy (neutral, and +2) or a proton at each O, or a hydride beside each metal atom, relaxed, undid that and relaxed again, and kept any form that was over 0.04 eV lower with no O–O or metal–metal bond. A wider search can still find lower ones. A sputtered or ALD film isn't made so, and its structure may differ.", "known_errors": "Against PySCF's r²SCAN with all electrons in 11 small molecules, the gradients at In, Ga and Zn were on average 10 to 12% too small with the usual potentials, and 2 to 4% with semicore ones, which free the next s and p shells. With either they were about 4% too small at O, and 3% too large at H. In four cells of amorphous InGaZnO₄, semicore potentials raised In's by 10%, Ga's by 9% and Zn's by 4%. No value here is corrected for that. In five defects' cells with the usual potentials, a cutoff of 600 eV or four k-points moved an element's in r²SCAN by under 1% on average. No larger cell was tried, and no second code has repeated a film.", "lab_check": "Against seven measured couplings of Zn, Ga and O in crystalline oxides and hydroxides, r²SCAN's median miss was 20%, which misses our bar of 15%, LAK's 20% and HSE06's 18%. r²SCAN's were 20 to 26% too small at three Ga, 43% at the one Zn, and up to 17% too large at three O. With semicore potentials, which we tried afterwards, its median miss was 18%. We found none at In or H, or in a film.", "series": "Quadrupole couplings: added H atoms in amorphous InGaZnO₄ of low density (5.53 g/cm³)", "cell": {"name": "cell 4, site 114", "atoms_with_no_defect": "In24 Ga24 Zn24 O96", "side_Å": 13.16, "film's_density_g/cm³": 5.53}, "charge": "−1", "hydrogen_is": "H on metal", "atoms_within_4_Å_of_the_defect_or_described_below,_by_their_numbers_in_this_cell,_xyz_in_Å": "H 168: 0.00 0.00 0.00; Zn 57: -0.82 0.72 1.28; Zn 49: -0.66 -1.76 -0.13; Zn 66: 1.92 -0.55 -0.50; O 98: 1.30 -2.02 0.78; O 148: 1.37 0.62 -2.05; O 157: 0.47 2.39 0.83; O 119: -0.54 -1.56 -2.03; Ga 24: 1.16 2.22 -0.92; O 78: -2.15 -1.19 1.09; Zn 71: -0.75 0.25 -2.60; O 87: -0.15 -0.05 2.98; Zn 53: 1.52 -0.91 2.43; O 132: -0.51 2.36 -1.81; O 102: -2.55 1.54 0.81; O 114: 2.88 1.16 0.04; O 155: -2.68 0.75 -2.17; Zn 63: -3.59 -0.18 0.34; In 23: -2.47 2.46 -1.07; O 104: 2.83 -1.98 -1.54; O 84: -1.07 -3.57 0.83", "about_this_form": ["This form came from a search for H on metal, which usually isn't the lowest at this charge: in r²SCAN a hydroxyl beside a metal–metal bond is often lower."], "nuclei": [{"nucleus": "²H of atom 168", "is": "an H on metal", "neighbours_(and_how_many_O_each_metal_has)": "Zn at 1.68 Å (4 O), Zn at 1.88 Å (4 O), Zn at 2.06 Å (4 O); nearest O at 2.52 and 2.55 Å", "C_Q_MHz": {"r²SCAN": 0.04, "LAK": 0.041, "HSE06": 0.041}, "η": {"r²SCAN": 0.69, "LAK": 0.7, "HSE06": 0.69}}, {"nucleus": "¹⁷O of atom 78", "is": "the most changed O within 4 Å", "neighbours_(and_how_many_O_each_metal_has)": "Ga at 1.80 Å (4 O), Zn at 1.91 Å (4 O), Zn at 2.01 Å (4 O), Zn at 2.33 Å (4 O)", "from_the_defect_Å": 2.69, "in_the_perfect_film": "Ga at 1.84 Å (4 O), Zn at 1.97 Å (4 O), Zn at 2.01 Å (4 O), Zn at 2.14 Å (4 O)", "moved_from_there_Å": 0.2, "in_the_perfect_film_in_r²SCAN": {"C_Q_MHz": -4.16, "η": 0.54}, "C_Q_MHz": {"r²SCAN": -3.69, "LAK": -3.52, "HSE06": -3.82}, "η": {"r²SCAN": 0.95, "LAK": 0.9, "HSE06": 0.98}}, {"nucleus": "⁶⁷Zn of atom 57", "is": "the nearest metal to an H on metal", "neighbours": "O at 1.97, 1.98, 2.16 and 2.33 Å; H at 1.68 Å; nearest metal Zn at 2.85 Å", "from_the_defect_Å": 1.68, "in_the_perfect_film": "O at 1.91, 1.91, 2.14 and 2.20 Å; nearest metal Zn at 2.96 Å", "moved_from_there_Å": 0.36, "in_the_perfect_film_in_r²SCAN": {"C_Q_MHz": -38.2, "η": 0.88}, "C_Q_MHz": {"r²SCAN": 14.9, "LAK": 15.5, "HSE06": 15.4}, "η": {"r²SCAN": 0.72, "LAK": 0.68, "HSE06": 0.68}}], "other_atoms_within_4_Å": {"columns": "the atom (and its neighbours), its distance from the defect in Å, C_Q in MHz in the perfect film in r²SCAN, the same here in r²SCAN, LAK and HSE06, and η here in r²SCAN", "rows": ["Zn 49 (4 O and 1 H, was 4 O) 1.88 -26.4 -19.6 -19.7 -20.2 0.21", "Zn 66 (4 O and 1 H, was 4 O) 2.06 19.1 -16.2 -16.6 -16.8 0.93", "O 98 (Zn5) 2.52 2.78 3.21 2.95 3.29 0.18", "O 148 (InGaZn2) 2.55 -3.95 -3.92 -3.74 -4.17 0.20", "O 157 (Ga2Zn) 2.58 6.43 5.79 5.39 5.99 0.48", "O 119 (GaZn2) 2.62 5.38 5.08 4.70 5.25 0.32", "Ga 24 (5 O) 2.67 6.6 -7.8 -7.8 -8.0 0.83", "Zn 71 (5 O) 2.72 -21.4 -20.4 -20.7 -21.2 0.81", "O 87 (In2Zn2) 2.98 3.47 3.66 3.37 3.84 0.35", "Zn 53 (4 O) 3.01 29.4 29.8 30.3 30.3 0.60", "O 132 (InGaZn2) 3.01 3.07 3.41 3.16 3.55 0.39", "O 102 (InGaZn2) 3.09 2.35 2.21 2.01 2.34 0.70", "O 114 (InGa2Zn) 3.11 -1.70 -1.95 -1.88 -2.04 0.05", "O 155 (InGaZn) 3.53 3.97 4.43 4.07 4.63 0.69", "Zn 63 (4 O) 3.61 28.2 30.4 30.8 30.8 0.36", "In 23 (5 O) 3.65 236 225 222 238 0.92", "O 104 (GaZn2) 3.78 3.97 -4.20 -3.92 -4.36 0.95", "O 84 (InGaZn2) 3.82 -1.99 -2.21 -2.07 -2.38 0.74"]}, "run_times": ["r²SCAN ground state, with core levels and field gradients, in VASP, 2 runs (168 to 169 atoms): 605 to 801 s each on 16 vCPUs (AMD EPYC, Intel Xeon).", "LAK ground state, with core levels and field gradients, in VASP (169 atoms): 726 s on 16 vCPUs (Intel Xeon).", "HSE06 ground state, with core levels and field gradients, in VASP (169 atoms): 2,766 s on 16 vCPUs (Intel Xeon)."]}